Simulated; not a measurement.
{"formula": "CsNa3P4O12·4H2O", "space_group": "Imm2", "property": "second-order optical susceptibility", "method": {"name": "r²SCAN perturbation theory to third order, for the electrons at low frequency with the ions held", "program": "The DFT code, with our own scripts for the figures over directions", "known_error": "In our tests on 17 crystals with gaps over 1.5 eV in r²SCAN, a main entry was typically 15% from the one measured with infrared light and at worst 3 times it, in NaNO₂, and small entries were far rougher."}, "notes": ["The response has local fields but no excitons, and keeps r²SCAN's own gap, which is about 5.9 eV on its k-mesh, though a mesh can miss the band edges.", "d is half of χ⁽²⁾, in Voigt's notation with x, y and z along a, b and c. Symmetry, and Kleinman's at low frequency, gives the entries that aren't listed, and all change sign in the inverted crystal.", "A powder's d is Kurtz and Perry's root mean square over orientations, which ignores phase matching. The largest d is a size, without its sign.", "Miller's ratio is the powder's d over the cube of the mean linear susceptibility.", "The groups that contain hydrogen are held in one orientation here. In a real crystal such groups often turn or are disordered, which can average their share of the effect away.", "The remaining notes are on the crystal's structure and ground state.", "The gap in r²SCAN is typically 20 to 30% too narrow, by our tests."], "structure": {"cell": {"a": 7.765, "b": 14.376, "c": 6.949}, "sites": [["Cs", "2a", 0, 0, -0.0099], ["Na", "2b", 0, 0.5, 0.3217], ["Na", "4d", 0, 0.2795, 0.2729], ["H", "8e", 0.0993, 0.2444, 0.9038], ["H", "8e", 0.0989, 0.3598, 0.6557], ["P", "8e", 0.1952, 0.1018, 0.5039], ["O", "4c", 0.2016, 0, 0.4043], ["O", "4d", 0, 0.1066, 0.5802], ["O", "4d", 0, 0.2147, 0.9626], ["O", "4d", 0, 0.3696, 0.5718], ["O", "8e", 0.1962, 0.3953, 0.1789], ["O", "8e", 0.2215, 0.169, 0.3429]], "relaxed_in": "r²SCAN", "starting_structure": "a measured one from the Crystallography Open Database"}, "values": {"powder_d_pm_per_V": 0.43, "largest_d_with_pump_and_harmonic_polarised_alike_pm_per_V": 0.7, "light_polarised_for_that_d": "at θ = 54° from z and φ = 0° from x", "d_pm_per_V": {"d31": 0.59, "d32": -0.38, "d33": 0.09}, "refractive_indices_for_light_polarised": {"along a": 1.493, "along b": 1.486, "along c": 1.476}, "miller_ratio_pm_per_V": 0.246}, "ground_state": {"method": "r²SCAN", "program": "dft", "energy_above_hull_meV_per_atom": 33, "magnetic_order": "none"}, "run_times": {"this_property": ["r²SCAN DFPT Raman tensors and χ⁽²⁾ with their ground state (32 atoms, 3×3×3 k-mesh, further k-points of its own for the field's response): 74 s on 16 vCPUs (Intel Xeon)."]}}